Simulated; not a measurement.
{"material": "Ir on BeTe(001)", "family": "semiconductors under one contact", "design": {"semiconductor": "BeTe", "face": "(001)", "contact": "Ir"}, "name": "Ir on BeTe(001)", "semiconductor": "BeTe", "semiconductor_face": "(001)", "contact": "Ir", "contact_structure": "fcc", "contact_space_group": "Fm-3m", "spin": "none, so any magnetic order is left out", "terminating_element": null, "segregated_element": null, "method": "Periodic cells of alternating semiconductor and contact, each with two interfaces and its own orientation of the contact, which takes the strain. The learned potential PET-MAD chose each cell's endings and arrangement. Our DFT code then relaxed all but the semiconductor's middle in r²SCAN (PAW, 480 eV). A barrier joins r²SCAN's Fermi level to the bulk's HSE06 band edges through the electrostatic potential in that middle, with spin–orbit coupling in the valence edge. It and the interface energy are means of the cell's two interfaces. The interface energy is against the bulk semiconductor and the strained contact, whose strain energy is the learned potential's, at the chemical potentials given, which are in the middle of any range that is left free, and against the pure element for any added atoms. That with no reservoir has each cell at the potentials that favour it least, of those that the two crystals allow. A relaxation has settled once its forces are under 0.12 eV/Å and the next step promises under 0.03 eV, or once they are under 0.35 eV/Å and two steps have gained under 0.03 eV.", "check_against_measurements": {"summary": "The calculated electron barriers were compared with 84 published values, for cleanly laid metals and a few silicides on 16 semiconductors, and their difference between two semiconductors under one contact was 0.42 eV off (root mean square), or 0.38 eV without two partly finished cases. Diamond, SiC, GaN and ZnO were then set aside, as their barriers had been 0.6 to 1.2 eV off in separate checks of changing the contact, and on the other eleven it was 0.30 eV off, against 0.58 eV for predicting none, with barriers that were 0.16 eV too low on average, and nearly 0.4 eV on ZnS, ZnTe and CdTe. The difference between two contacts on one III–V crystal was worse than predicting none, and so was that between two nitrides or other such compounds on Si or Ge. On Ge, counting a later comparison, six of the seven contacts that were calculated under 0.35 eV measure 0.49 to 0.60. The ordered alloys, InAs, GaSb, AlSb, AlP, BP, BAs, BeTe, CdSe, the polar faces of CdS, compound contacts on any of these but Si and Ge, hole barriers, interface energies and the effect of changing the face are unchecked.", "properties": {"electron barrier": {"bar": "missed, with an error in a change of 0.42 eV, against a bar of 0.40 and 1.50 for predicting no change, once two partly finished cases are counted", "least_change_taken_as_resolved": "0.45 eV"}}, "failed": {"a barrier's change between two contacts on one III–V crystal": "an error in a change of 0.22 eV, against a bar of 0.40 and 0.17 for predicting no change", "a barrier's change between two nitrides or other such compounds on Si or Ge": "an error in a change of 0.36 eV, against a bar of 0.40 and 0.26 for predicting no change"}}, "notes": ["every interface is clean and at 0 K; the search lets the outer 3 to 4 Å of each crystal mix, which for a reactive metal can take up most or all of the contact, as that may be only 11 Å thick", "the search is short and can miss the lowest arrangement, and the barriers have no image lowering or band bending", "the k-mesh is shifted to leave out the zone's centre, so states at a band's very edge aren't sampled; a negative barrier means that the Fermi level lies in the band, and its size is rough", "VASP supplied the band edges' small steps from the k-mesh to the true extrema, and the spin–orbit shift"], "caution": "Some of these results are doubtful; see the notes after them.", "electron_barrier_eV": 2.18, "hole_barrier_eV": 0.23, "hse06_band_gap_eV": 2.41, "interface_energy_J_per_m2": 1.33, "interface_energy_with_no_reservoir_J_per_m2": 1.47, "values_are": "means over the cells", "cells_without_a_result": 0, "barrier_standard_error_eV": 0.13, "barrier_standard_error_is": "from the difference between a cell's two interfaces", "chemical_potentials_against_the_elements_eV": {"Be": -0.47, "Te": -0.47, "Ir": 0.0}, "cells": [{"contact_face": "(100)", "contact_strains_percent": [-1.8, -1.8], "area_angstrom2": 64.1, "formula": "Be37Ir64Te34", "electron_barrier_eV": 2.28, "hole_barrier_eV": 0.13, "interface_energy_J_per_m2": 1.22, "rough_electron_barriers_at_the_semiconductors_upper_and_lower_faces_from_the_field_in_its_middle_eV": [2.76, 1.8], "k_mesh": [4, 4, 1], "largest_force_eV_per_angstrom": 0.093, "relaxation_settled": true, "thickest_mixed_layer_angstrom": 0.5, "contact_atoms": 64, "contact_atoms_over_3.6_angstrom_from_the_semiconductors": 34, "structure_from_the_learned_potential": {"lattice_angstrom": [[8.005, 0.0, 0.0], [0.0, 8.005, 0.0], [0.183, -3.404, 38.686]], "species": ["Ir", "Ir", "Ir", "Ir", "Ir", "Ir", "Ir", "Ir", "Ir", "Ir", "Ir", "Ir", "Ir", "Ir", "Ir", "Ir", "Ir", "Ir", "Be", "Be", "Be", "Be", "Be", "Be", "Te", "Te", "Te", "Te", "Te", "Te", "Be", "Be", "Be", "Be", "Te", "Te", "Te", "Te", "Be", "Be", "Be", "Be", "Te", "Te", "Te", "Te", "Be", "Be", "Be", "Be", "Te", "Te", "Te", "Te", "Be", "Be", "Be", "Be", "Te", "Te", "Te", "Te", "Be", "Be", "Be", "Be", "Te", "Te", "Te", "Te", "Be", "Be", "Be", "Be", "Te", "Te", "Te", "Te", "Be", "Be", "Te", "Te", "Te", "Te", "Ir", "Be", "Be", "Be", "Be", "Be", "Ir", "Ir", "Ir", "Ir", "Ir", "Ir", "Ir", "Ir", "Ir", "Ir", "Ir", "Ir", "Ir", "Ir", "Ir", "Ir", "Ir", "Ir", "Ir", "Ir", "Ir", "Ir", "Ir", "Ir", "Ir", "Ir", "Ir", "Ir", "Ir", "Ir", "Ir", "Ir", "Ir", "Ir", "Ir", "Ir", "Ir", "Ir", "Ir", "Ir", "Ir", "Ir", "Ir", "Ir", "Ir"], "cartesian_positions_angstrom": [[4.007, 1.994, -14.356], [4.007, 7.316, -14.299], [4.006, 4.68, -14.293], [1.334, 1.994, -14.288], [6.676, 1.993, -14.288], [6.685, 4.687, -14.271], [6.686, 7.305, -14.264], [1.323, 4.688, -14.267], [1.324, 7.306, -14.267], [2.66, 0.655, -12.401], [2.659, 3.337, -12.403], [5.354, 0.654, -12.398], [5.355, 3.337, -12.4], [5.368, 5.997, -12.296], [2.643, 5.998, -12.296], [8.009, 3.342, -12.298], [8.009, 0.65, -12.294], [8.008, 5.998, -12.173], [1.287, 1.996, -10.995], [6.724, 1.997, -10.993], [1.353, 4.604, -10.863], [1.351, 7.39, -10.861], [6.658, 7.39, -10.859], [6.657, 4.603, -10.862], [4.006, 1.997, -10.539], [4.006, 6.007, -10.152], [1.873, 0.057, -8.505], [6.134, 0.058, -8.503], [6.133, 3.945, -8.504], [1.874, 3.948, -8.506], [4.001, 8.011, -7.199], [4.001, 3.998, -7.199], [0.001, 4.017, -7.009], [8.006, 7.99, -7.008], [4.003, 6.004, -5.718], [4.003, 2.002, -5.712], [0.001, 6.003, -5.604], [0.001, 2.001, -5.612], [6.004, 2.001, -4.245], [6.004, 6.004, -4.245], [2.001, 2.001, -4.245], [2.001, 6.004, -4.245], [6.004, 4.002, -2.83], [6.004, 8.005, -2.83], [2.001, 4.002, -2.83], [2.001, 8.005, -2.83], [0.0, 0.0, -1.415], [0.0, 4.002, -1.415], [4.002, 0.0, -1.415], [4.002, 4.002, -1.415], [0.0, 2.001, 0.0], [0.0, 6.004, 0.0], [4.002, 2.001, 0.0], [4.002, 6.004, 0.0], [2.001, 6.004, 1.415], [2.001, 2.001, 1.415], [6.004, 6.004, 1.415], [6.004, 2.001, 1.415], [2.001, 8.005, 2.83], [2.001, 4.002, 2.83], [6.004, 8.005, 2.83], [6.004, 4.002, 2.83], [4.002, 4.002, 4.245], [4.002, 0.0, 4.245], [8.005, 4.002, 4.245], [8.005, 0.0, 4.245], [4.001, 6.005, 5.641], [4.001, 1.996, 5.64], [0.0, 6.006, 5.642], [-0.001, 1.998, 5.642], [1.99, 1.996, 7.1], [6.009, 2.003, 7.1], [6.011, 5.996, 7.099], [1.99, 6.003, 7.103], [2.18, 3.995, 8.474], [5.811, 8.001, 8.487], [5.937, 3.997, 8.508], [2.053, -0.004, 8.54], [7.895, 7.972, 9.494], [0.071, 3.994, 9.51], [0.182, 5.967, 11.128], [0.168, 1.99, 11.152], [4.463, 5.093, 12.257], [4.186, 1.234, 12.718], [6.977, 3.949, 12.768], [6.925, 6.504, 13.221], [1.442, 6.535, 13.221], [6.974, 1.36, 13.253], [1.378, 1.306, 13.264], [1.369, 3.909, 13.298], [2.883, 5.221, 14.447], [2.824, 7.892, 14.529], [5.557, 7.918, 14.56], [2.828, 2.585, 14.592], [5.53, 2.604, 14.62], [0.177, 7.914, 14.646], [5.551, 5.265, 14.646], [0.204, 5.256, 14.765], [0.176, 2.601, 14.777], [4.184, 6.595, 16.52], [1.563, 6.578, 16.546], [1.563, 1.238, 16.556], [4.188, 1.247, 16.564], [4.184, 3.922, 16.588], [6.83, 6.595, 16.602], [6.818, 1.24, 16.593], [1.574, 3.934, 16.603], [6.814, 3.937, 16.637], [0.201, 7.929, 18.491], [0.189, 5.26, 18.548], [0.197, 2.579, 18.493], [5.509, 7.919, 18.531], [5.51, 5.268, 18.548], [5.515, 2.585, 18.54], [2.861, 7.923, 18.565], [2.86, 5.271, 18.525], [2.863, 2.58, 18.525], [6.857, 6.594, 20.491], [6.86, 3.922, 20.476], [6.861, 1.252, 20.463], [4.188, 6.594, 20.516], [4.187, 3.924, 20.495], [4.192, 1.257, 20.51], [1.518, 6.594, 20.493], [1.522, 3.923, 20.476], [1.522, 1.256, 20.483], [5.533, 5.25, 22.445], [5.533, 2.591, 22.439], [5.534, 7.937, 22.448], [2.844, 5.251, 22.449], [2.846, 2.592, 22.445], [2.843, 7.938, 22.453], [0.186, 5.262, 22.465], [0.186, 2.591, 22.42], [0.186, 7.922, 22.463]]}, "structure_relaxed_in_r2scan": {"lattice_angstrom": [[8.005, 0.0, 0.0], [0.0, 8.005, 0.0], [0.2, -3.416, 38.732]], "species": ["Ir", "Ir", "Ir", "Ir", "Ir", "Ir", "Ir", "Ir", "Ir", "Ir", "Ir", "Ir", "Ir", "Ir", "Ir", "Ir", "Ir", "Ir", "Be", "Be", "Be", "Be", "Be", "Be", "Te", "Te", "Te", "Te", "Te", "Te", "Be", "Be", "Be", "Be", "Te", "Te", "Te", "Te", "Be", "Be", "Be", "Be", "Te", "Te", "Te", "Te", "Be", "Be", "Be", "Be", "Te", "Te", "Te", "Te", "Be", "Be", "Be", "Be", "Te", "Te", "Te", "Te", "Be", "Be", "Be", "Be", "Te", "Te", "Te", "Te", "Be", "Be", "Be", "Be", "Te", "Te", "Te", "Te", "Be", "Be", "Te", "Te", "Te", "Te", "Ir", "Be", "Be", "Be", "Be", "Be", "Ir", "Ir", "Ir", "Ir", "Ir", "Ir", "Ir", "Ir", "Ir", "Ir", "Ir", "Ir", "Ir", "Ir", "Ir", "Ir", "Ir", "Ir", "Ir", "Ir", "Ir", "Ir", "Ir", "Ir", "Ir", "Ir", "Ir", "Ir", "Ir", "Ir", "Ir", "Ir", "Ir", "Ir", "Ir", "Ir", "Ir", "Ir", "Ir", "Ir", "Ir", "Ir", "Ir", "Ir", "Ir"], "cartesian_positions_angstrom": [[3.999, 2.005, -14.356], [3.998, 7.327, -14.325], [3.998, 4.677, -14.322], [1.327, 2.005, -14.312], [6.668, 2.003, -14.314], [6.671, 4.688, -14.295], [6.671, 7.323, -14.288], [1.326, 4.689, -14.292], [1.325, 7.323, -14.298], [2.645, 0.663, -12.406], [2.644, 3.344, -12.411], [5.351, 0.66, -12.4], [5.351, 3.342, -12.403], [5.358, 6.004, -12.321], [2.642, 6.007, -12.317], [8.001, 3.346, -12.309], [8.0, 0.657, -12.317], [8.001, 6.004, -12.2], [1.261, 2.001, -10.972], [6.736, 2.003, -10.97], [1.338, 4.607, -10.854], [1.34, 7.4, -10.857], [6.66, 7.397, -10.855], [6.663, 4.605, -10.85], [3.998, 2.0, -10.533], [4.004, 5.998, -10.147], [1.885, 0.041, -8.494], [6.122, 0.046, -8.495], [6.126, 3.949, -8.492], [1.884, 3.95, -8.494], [4.003, 8.028, -7.167], [4.004, 3.976, -7.167], [0.002, 4.026, -6.999], [8.006, 7.974, -7.002], [4.004, 6.003, -5.736], [4.003, 2.001, -5.706], [0.0, 6.001, -5.606], [0.001, 1.998, -5.629], [6.004, 2.001, -4.245], [6.004, 6.004, -4.245], [2.001, 2.001, -4.245], [2.001, 6.004, -4.245], [6.004, 4.002, -2.83], [6.004, 8.005, -2.83], [2.001, 4.002, -2.83], [2.001, 8.005, -2.83], [0.0, 0.0, -1.415], [0.0, 4.002, -1.415], [4.002, 0.0, -1.415], [4.002, 4.002, -1.415], [0.0, 2.001, 0.0], [0.0, 6.004, 0.0], [4.002, 2.001, 0.0], [4.002, 6.004, 0.0], [2.001, 6.004, 1.415], [2.001, 2.001, 1.415], [6.004, 6.004, 1.415], [6.004, 2.001, 1.415], [2.001, 8.005, 2.83], [2.001, 4.002, 2.83], [6.004, 8.005, 2.83], [6.004, 4.002, 2.83], [4.002, 4.002, 4.245], [4.002, 0.0, 4.245], [8.005, 4.002, 4.245], [8.005, 0.0, 4.245], [3.996, 6.003, 5.64], [3.997, 1.999, 5.64], [-0.002, 6.003, 5.647], [-0.002, 2.0, 5.648], [1.992, 1.997, 7.087], [5.996, 1.996, 7.079], [5.996, 6.004, 7.078], [1.991, 5.994, 7.086], [2.161, 3.995, 8.477], [5.82, 8.004, 8.471], [5.945, 4.002, 8.478], [2.075, -0.01, 8.509], [7.915, 7.987, 9.432], [0.048, 4.005, 9.519], [0.186, 5.998, 11.11], [0.158, 1.967, 11.127], [4.496, 5.159, 12.231], [4.186, 1.246, 12.707], [7.004, 3.963, 12.74], [6.931, 6.515, 13.185], [1.439, 6.545, 13.174], [6.983, 1.36, 13.216], [1.376, 1.303, 13.208], [1.37, 3.916, 13.24], [2.851, 5.225, 14.476], [2.829, 7.897, 14.528], [5.553, 7.918, 14.576], [2.82, 2.587, 14.594], [5.546, 2.608, 14.618], [0.183, 7.922, 14.639], [5.555, 5.259, 14.636], [0.204, 5.26, 14.743], [0.188, 2.594, 14.756], [4.193, 6.605, 16.543], [1.57, 6.59, 16.552], [1.554, 1.244, 16.572], [4.194, 1.255, 16.563], [4.197, 3.931, 16.601], [6.842, 6.602, 16.603], [6.844, 1.247, 16.606], [1.577, 3.93, 16.606], [6.833, 3.932, 16.636], [0.204, 7.922, 18.506], [0.199, 5.259, 18.543], [0.201, 2.584, 18.518], [5.52, 7.924, 18.531], [5.527, 5.265, 18.551], [5.52, 2.586, 18.546], [2.872, 7.924, 18.563], [2.866, 5.269, 18.529], [2.874, 2.586, 18.526], [6.868, 6.592, 20.505], [6.867, 3.919, 20.49], [6.869, 1.25, 20.488], [4.197, 6.587, 20.525], [4.197, 3.924, 20.512], [4.203, 1.26, 20.515], [1.526, 6.593, 20.497], [1.531, 3.921, 20.498], [1.531, 1.254, 20.498], [5.537, 5.252, 22.471], [5.541, 2.588, 22.465], [5.538, 7.932, 22.471], [2.86, 5.251, 22.476], [2.854, 2.59, 22.47], [2.858, 7.931, 22.466], [0.195, 5.258, 22.486], [0.198, 2.589, 22.457], [0.196, 7.922, 22.484]]}}, {"contact_face": "(110)", "contact_strains_percent": [4.1, -1.8], "area_angstrom2": 64.1, "formula": "Be41Ir61Te36", "electron_barrier_eV": 2.38, "hole_barrier_eV": 0.03, "interface_energy_J_per_m2": 1.42, "rough_electron_barriers_at_the_semiconductors_upper_and_lower_faces_from_the_field_in_its_middle_eV": [2.22, 2.54], "k_mesh": [4, 4, 1], "largest_force_eV_per_angstrom": 0.097, "relaxation_settled": true, "thickest_mixed_layer_angstrom": 1.5, "contact_atoms": 61, "contact_atoms_over_3.6_angstrom_from_the_semiconductors": 33, "structure_from_the_learned_potential": {"lattice_angstrom": [[8.005, 0.0, 0.0], [0.0, 8.005, 0.0], [0.018, -1.72, 40.45]], "species": ["Ir", "Ir", "Ir", "Ir", "Ir", "Ir", "Ir", "Ir", "Ir", "Ir", "Ir", "Ir", "Be", "Ir", "Ir", "Ir", "Ir", "Ir", "Be", "Be", "Be", "Be", "Be", "Ir", "Be", "Te", "Te", "Te", "Te", "Be", "Be", "Te", "Te", "Te", "Te", "Be", "Be", "Be", "Be", "Te", "Te", "Te", "Te", "Be", "Be", "Be", "Be", "Te", "Te", "Te", "Te", "Be", "Be", "Be", "Be", "Te", "Te", "Te", "Te", "Be", "Be", "Be", "Be", "Te", "Te", "Te", "Te", "Be", "Be", "Be", "Be", "Te", "Te", "Te", "Te", "Be", "Be", "Be", "Be", "Te", "Te", "Te", "Te", "Be", "Be", "Te", "Te", "Te", "Te", "Be", "Ir", "Be", "Be", "Be", "Be", "Be", "Ir", "Ir", "Ir", "Ir", "Ir", "Ir", "Ir", "Ir", "Ir", "Ir", "Ir", "Ir", "Ir", "Ir", "Ir", "Ir", "Ir", "Ir", "Ir", "Ir", "Ir", "Ir", "Ir", "Ir", "Ir", "Ir", "Ir", "Ir", "Ir", "Ir", "Ir", "Ir", "Ir", "Ir", "Ir", "Ir", "Ir", "Ir", "Ir", "Ir", "Ir", "Ir"], "cartesian_positions_angstrom": [[2.234, 1.904, -16.946], [6.292, 1.892, -16.944], [6.282, 4.582, -16.935], [2.227, 7.245, -16.906], [2.231, 4.595, -16.894], [6.29, 7.237, -16.827], [4.287, 0.604, -15.63], [4.275, 5.91, -15.615], [4.284, 3.296, -15.633], [0.28, 3.203, -15.585], [0.186, 5.821, -15.405], [0.232, 0.53, -15.432], [6.164, 4.599, -14.587], [2.39, 1.902, -14.358], [6.14, 2.071, -14.255], [2.38, 7.261, -14.179], [2.476, 4.522, -14.163], [6.043, 7.31, -14.013], [0.27, 1.887, -13.532], [0.205, 7.144, -13.523], [4.147, 5.952, -13.344], [4.131, 3.128, -13.286], [4.134, 0.559, -13.25], [7.926, 4.161, -13.128], [6.354, 0.846, -12.365], [1.795, 5.807, -11.978], [6.109, 5.682, -11.878], [4.052, 1.938, -11.182], [0.012, 2.239, -11.13], [5.998, 2.044, -9.61], [2.046, 1.979, -9.589], [1.981, 7.887, -8.526], [6.018, 7.937, -8.515], [2.024, 4.081, -8.499], [5.996, 4.113, -8.463], [3.996, 0.015, -7.129], [0.012, 3.99, -7.103], [8.006, 0.01, -7.099], [4.003, 4.001, -7.077], [4.002, 6.018, -5.646], [4.001, 1.997, -5.646], [0.003, 6.001, -5.646], [0.002, 2.001, -5.642], [6.004, 2.001, -4.245], [6.004, 6.004, -4.245], [2.001, 2.001, -4.245], [2.001, 6.004, -4.245], [6.004, 4.002, -2.83], [6.004, 8.005, -2.83], [2.001, 4.002, -2.83], [2.001, 8.005, -2.83], [0.0, 0.0, -1.415], [0.0, 4.002, -1.415], [4.002, 0.0, -1.415], [4.002, 4.002, -1.415], [0.0, 2.001, 0.0], [0.0, 6.004, 0.0], [4.002, 2.001, 0.0], [4.002, 6.004, 0.0], [2.001, 6.004, 1.415], [2.001, 2.001, 1.415], [6.004, 6.004, 1.415], [6.004, 2.001, 1.415], [2.001, 8.005, 2.83], [2.001, 4.002, 2.83], [6.004, 8.005, 2.83], [6.004, 4.002, 2.83], [4.002, 4.002, 4.245], [4.002, 0.0, 4.245], [8.005, 4.002, 4.245], [8.005, 0.0, 4.245], [4.005, 6.006, 5.639], [4.011, 1.996, 5.641], [-0.009, 6.002, 5.662], [-0.004, 1.998, 5.664], [5.988, 1.959, 7.111], [2.017, 5.983, 7.089], [2.024, 1.956, 7.092], [5.981, 6.097, 7.107], [5.864, 4.038, 8.47], [1.9, 3.962, 8.463], [1.945, 7.959, 8.488], [6.086, 0.027, 8.568], [3.855, 3.949, 9.779], [3.985, -0.003, 9.701], [4.056, 6.015, 11.292], [7.487, 3.879, 11.086], [3.809, 1.941, 11.314], [8.21, 0.213, 11.717], [0.39, 5.777, 12.143], [6.186, 5.484, 12.798], [6.117, -0.1, 13.205], [2.449, 5.266, 13.193], [2.338, 2.851, 13.16], [6.236, 3.103, 13.192], [2.474, 0.448, 13.265], [0.478, 4.17, 13.775], [4.588, 1.541, 13.845], [0.204, 6.865, 14.13], [0.45, 1.52, 14.073], [4.068, 6.852, 13.93], [4.257, 4.169, 14.212], [6.283, 0.215, 15.458], [6.343, 2.853, 15.452], [2.277, 2.861, 15.456], [6.276, 5.517, 15.453], [2.251, 5.512, 15.468], [2.248, 0.147, 15.478], [4.3, 1.518, 16.702], [0.274, 4.188, 16.754], [0.262, 6.846, 16.808], [0.264, 1.524, 16.784], [4.28, 6.872, 16.701], [4.298, 4.184, 16.816], [6.31, 5.523, 18.142], [2.308, 5.523, 18.162], [6.27, 0.178, 18.169], [2.301, 0.191, 18.142], [6.269, 2.856, 18.17], [2.26, 2.849, 18.155], [4.297, 6.854, 19.47], [0.286, 6.857, 19.508], [4.268, 1.516, 19.466], [0.283, 1.514, 19.484], [4.282, 4.19, 19.478], [0.282, 4.19, 19.491], [2.292, 0.184, 20.834], [6.278, 0.177, 20.842], [2.277, 2.856, 20.84], [6.278, 2.854, 20.808], [2.294, 5.521, 20.824], [6.293, 5.52, 20.869], [0.282, 1.528, 22.177], [4.279, 1.532, 22.16], [0.277, 4.196, 22.196], [4.279, 4.19, 22.162], [0.304, 6.841, 22.203], [4.281, 6.847, 22.172]]}, "structure_relaxed_in_r2scan": {"lattice_angstrom": [[8.005, 0.0, 0.0], [0.0, 8.005, 0.0], [0.005, -1.566, 40.322]], "species": ["Ir", "Ir", "Ir", "Ir", "Ir", "Ir", "Ir", "Ir", "Ir", "Ir", "Ir", "Ir", "Be", "Ir", "Ir", "Ir", "Ir", "Ir", "Be", "Be", "Be", "Be", "Be", "Ir", "Be", "Te", "Te", "Te", "Te", "Be", "Be", "Te", "Te", "Te", "Te", "Be", "Be", "Be", "Be", "Te", "Te", "Te", "Te", "Be", "Be", "Be", "Be", "Te", "Te", "Te", "Te", "Be", "Be", "Be", "Be", "Te", "Te", "Te", "Te", "Be", "Be", "Be", "Be", "Te", "Te", "Te", "Te", "Be", "Be", "Be", "Be", "Te", "Te", "Te", "Te", "Be", "Be", "Be", "Be", "Te", "Te", "Te", "Te", "Be", "Be", "Te", "Te", "Te", "Te", "Be", "Ir", "Be", "Be", "Be", "Be", "Be", "Ir", "Ir", "Ir", "Ir", "Ir", "Ir", "Ir", "Ir", "Ir", "Ir", "Ir", "Ir", "Ir", "Ir", "Ir", "Ir", "Ir", "Ir", "Ir", "Ir", "Ir", "Ir", "Ir", "Ir", "Ir", "Ir", "Ir", "Ir", "Ir", "Ir", "Ir", "Ir", "Ir", "Ir", "Ir", "Ir", "Ir", "Ir", "Ir", "Ir", "Ir", "Ir"], "cartesian_positions_angstrom": [[2.264, 1.876, -16.869], [6.317, 1.881, -16.861], [6.32, 4.564, -16.866], [2.271, 7.22, -16.855], [2.275, 4.567, -16.832], [6.306, 7.214, -16.783], [4.314, 0.583, -15.545], [4.3, 5.882, -15.542], [4.29, 3.258, -15.558], [0.33, 3.199, -15.512], [0.249, 5.82, -15.355], [0.271, 0.537, -15.416], [6.172, 4.574, -14.514], [2.392, 1.869, -14.264], [6.192, 2.074, -14.201], [2.418, 7.232, -14.137], [2.446, 4.515, -14.126], [6.145, 7.245, -14.043], [0.294, 1.903, -13.446], [0.268, 7.146, -13.441], [4.186, 5.947, -13.26], [4.178, 3.101, -13.229], [4.222, 0.527, -13.212], [7.908, 4.192, -13.037], [6.45, 0.782, -12.371], [1.815, 5.802, -11.883], [6.094, 5.738, -11.764], [4.037, 1.892, -11.154], [0.014, 2.216, -11.068], [5.992, 2.044, -9.596], [2.048, 1.976, -9.584], [1.979, 7.891, -8.494], [6.016, 7.955, -8.468], [2.022, 4.074, -8.478], [5.985, 4.114, -8.447], [3.992, 0.006, -7.097], [0.008, 4.002, -7.089], [8.01, -0.0, -7.072], [3.997, 4.01, -7.057], [4.0, 6.016, -5.644], [4.0, 2.001, -5.65], [0.002, 6.001, -5.645], [0.001, 2.006, -5.652], [6.004, 2.001, -4.245], [6.004, 6.004, -4.245], [2.001, 2.001, -4.245], [2.001, 6.004, -4.245], [6.004, 4.002, -2.83], [6.004, 8.005, -2.83], [2.001, 4.002, -2.83], [2.001, 8.005, -2.83], [0.0, 0.0, -1.415], [0.0, 4.002, -1.415], [4.002, 0.0, -1.415], [4.002, 4.002, -1.415], [0.0, 2.001, 0.0], [0.0, 6.004, 0.0], [4.002, 2.001, 0.0], [4.002, 6.004, 0.0], [2.001, 6.004, 1.415], [2.001, 2.001, 1.415], [6.004, 6.004, 1.415], [6.004, 2.001, 1.415], [2.001, 8.005, 2.83], [2.001, 4.002, 2.83], [6.004, 8.005, 2.83], [6.004, 4.002, 2.83], [4.002, 4.002, 4.245], [4.002, 0.0, 4.245], [8.005, 4.002, 4.245], [8.005, 0.0, 4.245], [3.998, 6.004, 5.651], [4.007, 2.001, 5.654], [-0.019, 6.007, 5.666], [-0.006, 1.995, 5.668], [5.997, 1.935, 7.094], [2.003, 5.992, 7.069], [2.017, 1.934, 7.074], [5.982, 6.116, 7.091], [5.833, 4.042, 8.463], [1.893, 3.957, 8.431], [1.913, 7.953, 8.479], [6.044, 0.03, 8.584], [3.824, 3.975, 9.78], [3.935, -0.013, 9.699], [3.962, 6.008, 11.272], [7.48, 3.986, 10.982], [3.698, 1.948, 11.304], [7.986, 0.357, 11.662], [0.418, 5.819, 12.106], [6.179, 5.61, 12.713], [6.079, 0.136, 13.12], [2.396, 5.509, 13.182], [2.286, 3.041, 13.142], [6.2, 3.25, 13.136], [2.375, 0.605, 13.204], [0.389, 4.296, 13.86], [4.461, 1.684, 13.898], [0.331, 6.988, 14.011], [0.387, 1.649, 14.061], [4.251, 6.982, 14.04], [4.246, 4.319, 14.143], [6.314, 0.329, 15.38], [6.34, 2.987, 15.396], [2.288, 2.989, 15.411], [6.284, 5.649, 15.408], [2.266, 5.654, 15.444], [2.296, 0.299, 15.406], [4.325, 1.655, 16.694], [0.284, 4.325, 16.73], [0.302, 6.982, 16.738], [0.274, 1.65, 16.742], [4.284, 7.0, 16.711], [4.285, 4.315, 16.75], [6.321, 5.658, 18.083], [2.31, 5.655, 18.126], [6.295, 0.312, 18.098], [2.303, 0.327, 18.095], [6.295, 2.984, 18.106], [2.292, 2.981, 18.103], [4.318, 6.987, 19.416], [0.288, 6.994, 19.444], [4.287, 1.65, 19.425], [0.307, 1.65, 19.433], [4.299, 4.319, 19.423], [0.297, 4.322, 19.44], [2.299, 0.317, 20.786], [6.291, 0.313, 20.778], [2.294, 2.988, 20.786], [6.295, 2.988, 20.752], [2.306, 5.651, 20.787], [6.302, 5.651, 20.8], [0.302, 1.655, 22.123], [4.299, 1.657, 22.107], [0.291, 4.326, 22.139], [4.302, 4.318, 22.108], [0.313, 6.984, 22.144], [4.295, 6.985, 22.123]]}}, {"contact_face": "(100)", "contact_strains_percent": [4.1, 4.1], "area_angstrom2": 64.1, "formula": "Be33Ir56Te33", "electron_barrier_eV": 1.99, "hole_barrier_eV": 0.42, "interface_energy_J_per_m2": 1.09, "rough_electron_barriers_at_the_semiconductors_upper_and_lower_faces_from_the_field_in_its_middle_eV": [1.91, 2.08], "k_mesh": [4, 4, 1], "largest_force_eV_per_angstrom": 0.079, "relaxation_settled": true, "thickest_mixed_layer_angstrom": 0.0, "contact_atoms": 56, "contact_atoms_over_3.6_angstrom_from_the_semiconductors": 31, "structure_from_the_learned_potential": {"lattice_angstrom": [[8.005, 0.0, 0.0], [0.0, 8.005, 0.0], [3.999, -3.995, 35.8]], "species": ["Ir", "Ir", "Ir", "Ir", "Ir", "Ir", "Ir", "Ir", "Ir", "Ir", "Ir", "Ir", "Ir", "Ir", "Ir", "Ir", "Be", "Be", "Be", "Be", "Te", "Te", "Te", "Te", "Te", "Te", "Te", "Te", "Be", "Be", "Be", "Be", "Te", "Te", "Te", "Te", "Be", "Be", "Be", "Be", "Te", "Te", "Te", "Te", "Be", "Be", "Be", "Be", "Te", "Te", "Te", "Te", "Be", "Be", "Be", "Be", "Te", "Te", "Te", "Te", "Be", "Be", "Be", "Be", "Te", "Te", "Te", "Te", "Be", "Be", "Be", "Be", "Te", "Te", "Te", "Te", "Te", "Be", "Be", "Be", "Be", "Be", "Ir", "Ir", "Ir", "Ir", "Ir", "Ir", "Ir", "Ir", "Ir", "Ir", "Ir", "Ir", "Ir", "Ir", "Ir", "Ir", "Ir", "Ir", "Ir", "Ir", "Ir", "Ir", "Ir", "Ir", "Ir", "Ir", "Ir", "Ir", "Ir", "Ir", "Ir", "Ir", "Ir", "Ir", "Ir", "Ir", "Ir", "Ir", "Ir", "Ir"], "cartesian_positions_angstrom": [[6.005, -0.002, -14.276], [2.002, 4.0, -14.276], [6.005, 4.0, -14.276], [2.002, -0.002, -14.276], [8.006, 6.002, -14.242], [8.006, 1.999, -14.243], [4.003, 6.002, -14.242], [4.003, 1.999, -14.24], [6.005, 2.0, -12.285], [6.005, 6.002, -12.286], [2.002, 6.002, -12.286], [2.002, 2.0, -12.285], [4.005, 4.002, -12.275], [8.007, -0.0, -12.276], [8.007, 4.002, -12.276], [4.005, -0.0, -12.275], [6.003, 4.0, -11.08], [2.001, -0.002, -11.079], [6.003, -0.002, -11.078], [2.001, 4.0, -11.079], [4.003, 2.002, -10.524], [8.005, 2.002, -10.524], [8.005, 6.004, -10.524], [4.003, 6.004, -10.524], [6.005, 4.005, -8.499], [2.003, 0.003, -8.495], [2.002, 4.005, -8.499], [6.004, 0.003, -8.494], [4.002, 4.002, -7.116], [8.004, 4.002, -7.114], [4.002, 0.0, -7.109], [8.005, 0.0, -7.11], [4.004, 6.0, -5.662], [4.003, 2.005, -5.662], [0.001, 6.002, -5.662], [0.001, 2.004, -5.662], [6.004, 2.001, -4.245], [6.004, 6.004, -4.245], [2.001, 2.001, -4.245], [2.001, 6.004, -4.245], [6.004, 4.002, -2.83], [6.004, 8.005, -2.83], [2.001, 4.002, -2.83], [2.001, 8.005, -2.83], [0.0, 0.0, -1.415], [0.0, 4.002, -1.415], [4.002, 0.0, -1.415], [4.002, 4.002, -1.415], [0.0, 2.001, 0.0], [0.0, 6.004, 0.0], [4.002, 2.001, 0.0], [4.002, 6.004, 0.0], [2.001, 6.004, 1.415], [2.001, 2.001, 1.415], [6.004, 6.004, 1.415], [6.004, 2.001, 1.415], [2.001, 8.005, 2.83], [2.001, 4.002, 2.83], [6.004, 8.005, 2.83], [6.004, 4.002, 2.83], [4.002, 4.002, 4.245], [4.002, 0.0, 4.245], [8.005, 4.002, 4.245], [8.005, 0.0, 4.245], [4.001, 6.001, 5.618], [4.001, 2.0, 5.611], [-0.003, 6.004, 5.72], [-0.005, 1.999, 5.692], [2.035, 2.001, 7.101], [5.961, 1.998, 7.103], [5.944, 6.0, 7.135], [2.055, 6.001, 7.135], [5.765, 3.974, 8.482], [2.248, 0.021, 8.481], [2.238, 3.977, 8.482], [5.755, 0.017, 8.483], [8.0, 6.008, 10.441], [2.088, 0.104, 10.925], [2.087, 3.906, 10.928], [5.914, 0.101, 10.93], [5.914, 3.904, 10.928], [8.002, 2.005, 11.123], [8.002, 0.019, 12.169], [8.002, 3.993, 12.174], [5.981, 6.007, 12.201], [2.017, 6.01, 12.202], [5.987, 2.005, 12.261], [2.011, 2.006, 12.261], [4.002, 3.996, 12.29], [4.0, 0.017, 12.291], [3.998, 6.008, 14.029], [3.998, 2.007, 14.071], [8.001, 2.003, 14.071], [8.001, 6.007, 14.092], [1.978, 4.021, 14.107], [1.978, 7.994, 14.108], [6.021, 4.02, 14.109], [6.022, 7.992, 14.108], [8.001, 4.008, 15.95], [6.006, 2.006, 15.934], [8.001, 0.005, 15.95], [6.007, 6.009, 15.944], [3.998, 4.013, 15.93], [1.989, 2.007, 15.934], [3.998, 0.0, 15.93], [1.989, 6.009, 15.944], [5.993, 4.005, 17.826], [3.999, 2.007, 17.829], [5.993, 0.009, 17.826], [3.999, 6.009, 17.83], [2.005, 4.005, 17.826], [8.001, 2.008, 17.82], [2.005, 0.009, 17.826], [8.001, 6.01, 17.826], [3.999, 4.008, 19.711], [1.995, 2.007, 19.712], [3.999, 0.007, 19.711], [1.993, 6.009, 19.711], [8.002, 4.009, 19.714], [6.004, 2.007, 19.712], [8.002, 0.005, 19.713], [6.005, 6.009, 19.711]]}, "structure_relaxed_in_r2scan": {"lattice_angstrom": [[8.005, 0.0, 0.0], [0.0, 8.005, 0.0], [3.998, -3.999, 35.719]], "species": ["Ir", "Ir", "Ir", "Ir", "Ir", "Ir", "Ir", "Ir", "Ir", "Ir", "Ir", "Ir", "Ir", "Ir", "Ir", "Ir", "Be", "Be", "Be", "Be", "Te", "Te", "Te", "Te", "Te", "Te", "Te", "Te", "Be", "Be", "Be", "Be", "Te", "Te", "Te", "Te", "Be", "Be", "Be", "Be", "Te", "Te", "Te", "Te", "Be", "Be", "Be", "Be", "Te", "Te", "Te", "Te", "Be", "Be", "Be", "Be", "Te", "Te", "Te", "Te", "Be", "Be", "Be", "Be", "Te", "Te", "Te", "Te", "Be", "Be", "Be", "Be", "Te", "Te", "Te", "Te", "Te", "Be", "Be", "Be", "Be", "Be", "Ir", "Ir", "Ir", "Ir", "Ir", "Ir", "Ir", "Ir", "Ir", "Ir", "Ir", "Ir", "Ir", "Ir", "Ir", "Ir", "Ir", "Ir", "Ir", "Ir", "Ir", "Ir", "Ir", "Ir", "Ir", "Ir", "Ir", "Ir", "Ir", "Ir", "Ir", "Ir", "Ir", "Ir", "Ir", "Ir", "Ir", "Ir", "Ir", "Ir"], "cartesian_positions_angstrom": [[6.002, 0.001, -14.262], [2.005, 4.004, -14.262], [6.002, 4.004, -14.262], [2.005, 0.001, -14.262], [8.005, 6.005, -14.229], [8.005, 2.003, -14.218], [4.003, 6.005, -14.205], [4.003, 2.003, -14.202], [5.998, 2.003, -12.288], [6.0, 6.005, -12.289], [2.006, 6.005, -12.289], [2.009, 2.002, -12.287], [4.003, 3.999, -12.273], [8.006, 0.004, -12.279], [8.006, 4.002, -12.278], [4.003, 0.007, -12.273], [6.007, 4.005, -11.033], [1.999, -0.0, -11.032], [6.008, -0.0, -11.032], [1.999, 4.005, -11.033], [4.003, 2.003, -10.525], [8.005, 2.003, -10.536], [8.005, 6.006, -10.537], [4.003, 6.006, -10.534], [6.004, 4.007, -8.486], [2.002, 0.0, -8.486], [2.002, 4.007, -8.486], [6.004, 0.0, -8.486], [4.003, 4.003, -7.098], [8.005, 4.003, -7.098], [4.003, 0.001, -7.098], [8.005, 0.002, -7.098], [4.003, 6.005, -5.669], [4.003, 2.002, -5.669], [0.0, 6.005, -5.669], [0.0, 2.003, -5.669], [6.004, 2.001, -4.245], [6.004, 6.004, -4.245], [2.001, 2.001, -4.245], [2.001, 6.004, -4.245], [6.004, 4.002, -2.83], [6.004, 8.005, -2.83], [2.001, 4.002, -2.83], [2.001, 8.005, -2.83], [0.0, 0.0, -1.415], [0.0, 4.002, -1.415], [4.002, 0.0, -1.415], [4.002, 4.002, -1.415], [0.0, 2.001, 0.0], [0.0, 6.004, 0.0], [4.002, 2.001, 0.0], [4.002, 6.004, 0.0], [2.001, 6.004, 1.415], [2.001, 2.001, 1.415], [6.004, 6.004, 1.415], [6.004, 2.001, 1.415], [2.001, 8.005, 2.83], [2.001, 4.002, 2.83], [6.004, 8.005, 2.83], [6.004, 4.002, 2.83], [4.002, 4.002, 4.245], [4.002, 0.0, 4.245], [8.005, 4.002, 4.245], [8.005, 0.0, 4.245], [4.001, 6.004, 5.618], [4.001, 2.002, 5.607], [-0.001, 6.004, 5.742], [-0.001, 2.001, 5.718], [2.052, 2.002, 7.106], [5.95, 2.002, 7.105], [5.934, 6.003, 7.13], [2.069, 6.004, 7.13], [5.682, 3.986, 8.486], [2.322, 0.018, 8.485], [2.317, 3.986, 8.486], [5.677, 0.018, 8.485], [8.002, 6.008, 10.426], [2.11, 0.099, 10.926], [2.109, 3.911, 10.925], [5.889, 0.099, 10.925], [5.89, 3.911, 10.926], [8.002, 2.006, 11.13], [8.002, 0.016, 12.183], [8.002, 3.996, 12.183], [5.987, 6.008, 12.217], [2.012, 6.008, 12.217], [5.978, 2.005, 12.265], [2.022, 2.006, 12.265], [4.0, 3.984, 12.297], [4.0, 0.027, 12.297], [3.999, 6.008, 14.021], [4.0, 2.006, 14.091], [8.002, 2.006, 14.065], [8.002, 6.008, 14.096], [1.99, 4.017, 14.108], [1.99, 7.998, 14.107], [6.009, 4.017, 14.107], [6.009, 7.999, 14.108], [8.002, 4.004, 15.917], [5.998, 2.006, 15.915], [8.002, 0.008, 15.916], [5.994, 6.008, 15.914], [3.999, 4.011, 15.92], [2.001, 2.005, 15.915], [3.999, 0.001, 15.92], [2.004, 6.008, 15.914], [6.002, 4.011, 17.809], [3.999, 2.006, 17.803], [6.002, 0.001, 17.809], [3.999, 6.009, 17.812], [1.997, 4.011, 17.808], [8.001, 2.006, 17.809], [1.997, 0.001, 17.808], [8.002, 6.009, 17.825], [3.999, 4.005, 19.681], [2.002, 2.006, 19.677], [4.0, 0.006, 19.681], [2.003, 6.008, 19.679], [8.002, 4.002, 19.685], [5.996, 2.006, 19.677], [8.002, 0.01, 19.686], [5.996, 6.009, 19.679]]}}, {"contact_face": "(111)", "contact_strains_percent": [2.0, -1.8], "area_angstrom2": 96.1, "formula": "Be48Ir90Te46", "electron_barrier_eV": 2.08, "hole_barrier_eV": 0.33, "interface_energy_J_per_m2": 1.6, "k_mesh": [4, 2, 1], "largest_force_eV_per_angstrom": 0.069, "relaxation_settled": true, "thickest_mixed_layer_angstrom": 0.0, "contact_atoms": 90, "contact_atoms_over_3.6_angstrom_from_the_semiconductors": 60, "structure_from_the_learned_potential": {"lattice_angstrom": [[-8.005, 0.0, 0.0], [-4.002, -12.007, 0.0], [-1.017, -3.87, 35.94]], "species": ["Ir", "Ir", "Ir", "Ir", "Ir", "Ir", "Ir", "Ir", "Ir", "Ir", "Ir", "Ir", "Ir", "Ir", "Ir", "Ir", "Ir", "Ir", "Ir", "Ir", "Ir", "Ir", "Ir", "Ir", "Ir", "Ir", "Ir", "Ir", "Ir", "Ir", "Be", "Be", "Be", "Be", "Be", "Be", "Te", "Te", "Te", "Te", "Te", "Te", "Te", "Te", "Be", "Be", "Be", "Be", "Be", "Be", "Te", "Te", "Te", "Te", "Te", "Te", "Be", "Be", "Be", "Be", "Be", "Be", "Te", "Te", "Te", "Te", "Te", "Te", "Be", "Be", "Be", "Be", "Be", "Be", "Te", "Te", "Te", "Te", "Te", "Te", "Be", "Be", "Be", "Be", "Be", "Be", "Te", "Te", "Te", "Te", "Te", "Te", "Be", "Be", "Be", "Be", "Be", "Be", "Te", "Te", "Te", "Te", "Te", "Te", "Be", "Be", "Be", "Be", "Be", "Be", "Te", "Te", "Te", "Te", "Te", "Te", "Te", "Te", "Be", "Be", "Be", "Be", "Be", "Be", "Ir", "Ir", "Ir", "Ir", "Ir", "Ir", "Ir", "Ir", "Ir", "Ir", "Ir", "Ir", "Ir", "Ir", "Ir", "Ir", "Ir", "Ir", "Ir", "Ir", "Ir", "Ir", "Ir", "Ir", "Ir", "Ir", "Ir", "Ir", "Ir", "Ir", "Ir", "Ir", "Ir", "Ir", "Ir", "Ir", "Ir", "Ir", "Ir", "Ir", "Ir", "Ir", "Ir", "Ir", "Ir", "Ir", "Ir", "Ir", "Ir", "Ir", "Ir", "Ir", "Ir", "Ir", "Ir", "Ir", "Ir", "Ir", "Ir", "Ir"], "cartesian_positions_angstrom": [[-8.003, -2.237, -14.657], [-8.001, -7.048, -14.637], [-5.336, -2.256, -14.635], [-2.665, -2.256, -14.631], [-4.002, -4.674, -14.629], [-5.332, -7.067, -14.619], [-2.671, -7.065, -14.61], [-4.003, -9.467, -14.622], [-6.683, -4.639, -14.61], [-9.32, -4.64, -14.606], [-10.678, -11.845, -14.599], [-5.331, -11.845, -14.609], [-6.675, -9.46, -14.576], [-9.329, -9.458, -14.564], [-8.001, -11.829, -14.572], [-3.999, -3.085, -12.464], [-6.679, -7.847, -12.42], [-9.321, -7.848, -12.414], [-6.682, -3.033, -12.425], [-1.312, -3.034, -12.426], [-2.652, -5.451, -12.392], [-3.999, -7.887, -12.379], [-5.347, -5.452, -12.394], [-2.658, -0.669, -12.372], [-5.339, -0.671, -12.374], [-10.68, -10.231, -12.355], [-5.325, -10.231, -12.358], [-8.002, -0.676, -12.324], [-8.001, -5.483, -12.306], [-8.002, -10.224, -12.144], [-5.398, -11.793, -10.702], [-10.612, -11.798, -10.703], [-6.633, -4.64, -10.695], [-9.374, -4.648, -10.694], [-9.477, -9.416, -10.6], [-6.528, -9.416, -10.6], [-4.0, -1.64, -10.366], [-4.0, -6.274, -10.34], [-6.074, -8.1, -8.584], [-9.936, -8.103, -8.584], [-1.912, -3.829, -8.513], [-6.09, -3.827, -8.512], [-5.919, -11.862, -8.374], [-10.087, -11.862, -8.376], [-4.004, -8.127, -7.209], [-4.003, -4.043, -7.208], [-8.006, -11.959, -7.107], [-8.006, -7.989, -7.116], [-8.004, -3.968, -7.057], [-4.001, -11.989, -6.96], [-8.004, -5.999, -5.666], [-8.004, -1.999, -5.599], [-4.001, -6.05, -5.75], [-4.001, -2.014, -5.704], [-8.004, -9.984, -5.64], [-4.002, -9.982, -5.604], [-6.004, -10.006, -4.245], [-6.004, -6.004, -4.245], [-10.006, -10.006, -4.245], [-2.001, -6.004, -4.245], [-2.001, -2.001, -4.245], [-6.004, -2.001, -4.245], [-6.004, -8.005, -2.83], [-6.004, -4.002, -2.83], [-10.006, -8.005, -2.83], [-2.001, -4.002, -2.83], [-2.001, 0.0, -2.83], [-6.004, 0.0, -2.83], [-4.002, -12.007, -1.415], [-4.002, -8.005, -1.415], [-8.005, -12.007, -1.415], [-8.005, -8.005, -1.415], [-8.005, -4.002, -1.415], [-4.002, -4.002, -1.415], [-4.002, -10.006, 0.0], [-4.002, -6.004, 0.0], [-8.005, -10.006, 0.0], [-8.005, -6.004, 0.0], [-8.005, -2.001, 0.0], [-4.002, -2.001, 0.0], [-6.004, -2.001, 1.415], [-10.006, -10.006, 1.415], [-2.001, -2.001, 1.415], [-6.004, -10.006, 1.415], [-6.004, -6.004, 1.415], [-2.001, -6.004, 1.415], [-6.004, 0.0, 2.83], [-10.006, -8.005, 2.83], [-2.001, 0.0, 2.83], [-6.004, -8.005, 2.83], [-6.004, -4.002, 2.83], [-2.001, -4.002, 2.83], [-4.002, -4.002, 4.245], [-8.005, -12.007, 4.245], [-8.005, -4.002, 4.245], [-4.002, -12.007, 4.245], [-4.002, -8.005, 4.245], [-8.005, -8.005, 4.245], [-3.958, -1.982, 5.634], [-7.997, -9.999, 5.636], [-7.943, -1.999, 5.684], [-4.043, -10.014, 5.636], [-4.054, -6.021, 5.636], [-8.025, -6.018, 5.722], [-10.021, -10.05, 7.013], [-1.954, -1.915, 7.089], [-2.105, -6.036, 7.111], [-5.905, -2.032, 7.137], [-6.029, -9.977, 7.142], [-5.989, -6.094, 7.186], [-2.161, -3.941, 8.374], [-10.324, -8.12, 8.405], [-9.793, -11.974, 8.442], [-5.826, -4.061, 8.5], [-6.066, -11.956, 8.527], [-6.177, -8.055, 8.622], [-7.742, -2.173, 10.351], [-8.693, -6.138, 10.439], [-5.192, -11.535, 10.695], [-10.222, -11.53, 10.716], [-2.441, -3.67, 10.737], [-5.096, -8.465, 10.752], [-10.408, -8.553, 10.763], [-5.019, -3.788, 10.779], [-7.7, -0.413, 12.259], [-2.355, -5.311, 12.321], [-5.044, -10.076, 12.367], [-3.702, -2.839, 12.412], [-10.333, -10.082, 12.414], [-3.704, -7.658, 12.423], [-6.351, -2.862, 12.424], [-1.05, -2.866, 12.44], [-8.993, -7.729, 12.444], [-5.015, -5.315, 12.489], [-4.992, -0.448, 12.503], [-2.39, -0.452, 12.512], [-7.681, -10.073, 12.532], [-6.347, -7.664, 12.546], [-7.619, -5.264, 12.565], [-3.686, -10.876, 14.661], [-2.366, -3.699, 14.647], [-5.013, -3.69, 14.665], [-6.355, -1.264, 14.675], [-1.022, -1.269, 14.676], [-7.694, -3.645, 14.684], [-6.337, -10.9, 14.678], [-10.369, -8.468, 14.69], [-3.657, -6.077, 14.701], [-9.032, -10.896, 14.681], [-5.014, -8.472, 14.699], [-7.698, -8.503, 14.704], [-9.019, -6.074, 14.694], [-6.334, -6.073, 14.741], [-3.691, -1.318, 14.74], [-9.029, -9.303, 16.886], [-3.693, -9.288, 16.889], [-10.356, -11.689, 16.879], [-6.348, -9.31, 16.888], [-5.019, -11.703, 16.893], [-7.684, -2.07, 16.888], [-7.69, -11.695, 16.901], [-2.351, -2.105, 16.887], [-9.024, -4.483, 16.867], [-5.026, -2.111, 16.896], [-3.687, -4.495, 16.915], [-2.348, -6.883, 16.889], [-6.352, -4.482, 16.887], [-5.014, -6.893, 16.932], [-7.686, -6.899, 16.879], [-10.355, -10.111, 19.15], [-5.017, -10.138, 19.108], [-7.677, -0.512, 19.136], [-7.686, -10.099, 19.139], [-2.357, -0.512, 19.118], [-1.014, -2.912, 19.091], [-5.021, -0.513, 19.12], [-3.685, -2.897, 19.139], [-2.35, -5.304, 19.125], [-6.355, -2.895, 19.162], [-5.02, -5.308, 19.13], [-3.678, -7.732, 19.134], [-7.685, -5.288, 19.127], [-6.359, -7.714, 19.121], [-9.02, -7.707, 19.09]]}, "structure_relaxed_in_r2scan": {"lattice_angstrom": [[-8.005, 0.0, 0.0], [-4.002, -12.007, 0.0], [-1.02, -3.918, 35.933]], "species": ["Ir", "Ir", "Ir", "Ir", "Ir", "Ir", "Ir", "Ir", "Ir", "Ir", "Ir", "Ir", "Ir", "Ir", "Ir", "Ir", "Ir", "Ir", "Ir", "Ir", "Ir", "Ir", "Ir", "Ir", "Ir", "Ir", "Ir", "Ir", "Ir", "Ir", "Be", "Be", "Be", "Be", "Be", "Be", "Te", "Te", "Te", "Te", "Te", "Te", "Te", "Te", "Be", "Be", "Be", "Be", "Be", "Be", "Te", "Te", "Te", "Te", "Te", "Te", "Be", "Be", "Be", "Be", "Be", "Be", "Te", "Te", "Te", "Te", "Te", "Te", "Be", "Be", "Be", "Be", "Be", "Be", "Te", "Te", "Te", "Te", "Te", "Te", "Be", "Be", "Be", "Be", "Be", "Be", "Te", "Te", "Te", "Te", "Te", "Te", "Be", "Be", "Be", "Be", "Be", "Be", "Te", "Te", "Te", "Te", "Te", "Te", "Be", "Be", "Be", "Be", "Be", "Be", "Te", "Te", "Te", "Te", "Te", "Te", "Te", "Te", "Be", "Be", "Be", "Be", "Be", "Be", "Ir", "Ir", "Ir", "Ir", "Ir", "Ir", "Ir", "Ir", "Ir", "Ir", "Ir", "Ir", "Ir", "Ir", "Ir", "Ir", "Ir", "Ir", "Ir", "Ir", "Ir", "Ir", "Ir", "Ir", "Ir", "Ir", "Ir", "Ir", "Ir", "Ir", "Ir", "Ir", "Ir", "Ir", "Ir", "Ir", "Ir", "Ir", "Ir", "Ir", "Ir", "Ir", "Ir", "Ir", "Ir", "Ir", "Ir", "Ir", "Ir", "Ir", "Ir", "Ir", "Ir", "Ir", "Ir", "Ir", "Ir", "Ir", "Ir", "Ir"], "cartesian_positions_angstrom": [[-7.996, -2.214, -14.651], [-7.998, -7.023, -14.621], [-5.335, -2.231, -14.634], [-2.661, -2.235, -14.634], [-4.001, -4.644, -14.63], [-5.332, -7.048, -14.626], [-2.663, -7.048, -14.625], [-3.999, -9.451, -14.609], [-6.676, -4.613, -14.615], [-9.329, -4.618, -14.615], [-10.674, -11.822, -14.608], [-5.331, -11.828, -14.619], [-6.672, -9.435, -14.592], [-9.329, -9.435, -14.584], [-8.0, -11.797, -14.572], [-4.004, -3.071, -12.488], [-6.687, -7.841, -12.416], [-9.325, -7.837, -12.41], [-6.692, -3.037, -12.421], [-1.308, -3.036, -12.425], [-2.653, -5.45, -12.397], [-4.006, -7.872, -12.42], [-5.352, -5.451, -12.404], [-2.662, -0.672, -12.389], [-5.343, -0.666, -12.385], [-10.681, -10.231, -12.353], [-5.331, -10.23, -12.352], [-8.006, -0.668, -12.341], [-8.003, -5.455, -12.319], [-8.004, -10.196, -12.222], [-5.365, -11.8, -10.693], [-10.655, -11.798, -10.691], [-6.646, -4.651, -10.675], [-9.363, -4.664, -10.673], [-9.482, -9.439, -10.59], [-6.527, -9.45, -10.588], [-4.006, -1.641, -10.375], [-4.011, -6.295, -10.344], [-6.069, -8.162, -8.562], [-9.931, -8.141, -8.566], [-1.907, -3.849, -8.499], [-6.096, -3.872, -8.492], [-5.916, -11.867, -8.367], [-10.093, -11.874, -8.368], [-3.996, -8.139, -7.192], [-4.0, -4.039, -7.199], [-8.006, -11.952, -7.089], [-8.003, -7.991, -7.106], [-8.005, -3.958, -7.043], [-4.0, -11.988, -6.946], [-8.006, -6.001, -5.67], [-8.005, -1.998, -5.601], [-4.001, -6.051, -5.758], [-4.002, -2.013, -5.712], [-8.006, -9.985, -5.638], [-4.001, -9.981, -5.6], [-6.004, -10.006, -4.245], [-6.004, -6.004, -4.245], [-10.006, -10.006, -4.245], [-2.001, -6.004, -4.245], [-2.001, -2.001, -4.245], [-6.004, -2.001, -4.245], [-6.004, -8.005, -2.83], [-6.004, -4.002, -2.83], [-10.006, -8.005, -2.83], [-2.001, -4.002, -2.83], [-2.001, 0.0, -2.83], [-6.004, 0.0, -2.83], [-4.002, -12.007, -1.415], [-4.002, -8.005, -1.415], [-8.005, -12.007, -1.415], [-8.005, -8.005, -1.415], [-8.005, -4.002, -1.415], [-4.002, -4.002, -1.415], [-4.002, -10.006, 0.0], [-4.002, -6.004, 0.0], [-8.005, -10.006, 0.0], [-8.005, -6.004, 0.0], [-8.005, -2.001, 0.0], [-4.002, -2.001, 0.0], [-6.004, -2.001, 1.415], [-10.006, -10.006, 1.415], [-2.001, -2.001, 1.415], [-6.004, -10.006, 1.415], [-6.004, -6.004, 1.415], [-2.001, -6.004, 1.415], [-6.004, 0.0, 2.83], [-10.006, -8.005, 2.83], [-2.001, 0.0, 2.83], [-6.004, -8.005, 2.83], [-6.004, -4.002, 2.83], [-2.001, -4.002, 2.83], [-4.002, -4.002, 4.245], [-8.005, -12.007, 4.245], [-8.005, -4.002, 4.245], [-4.002, -12.007, 4.245], [-4.002, -8.005, 4.245], [-8.005, -8.005, 4.245], [-3.953, -1.977, 5.63], [-7.999, -9.994, 5.635], [-7.943, -1.991, 5.7], [-4.043, -10.02, 5.649], [-4.054, -6.016, 5.631], [-8.028, -6.015, 5.728], [-10.012, -10.046, 7.016], [-1.96, -1.919, 7.092], [-2.114, -6.034, 7.09], [-5.89, -2.005, 7.119], [-6.044, -9.963, 7.135], [-5.989, -6.078, 7.17], [-2.208, -3.944, 8.372], [-10.388, -8.112, 8.388], [-9.699, -11.961, 8.448], [-5.811, -4.026, 8.479], [-6.077, -11.942, 8.531], [-6.19, -8.025, 8.62], [-7.736, -2.132, 10.32], [-8.652, -6.183, 10.388], [-5.194, -11.462, 10.674], [-10.214, -11.48, 10.692], [-2.452, -3.678, 10.725], [-5.037, -8.432, 10.705], [-10.409, -8.555, 10.735], [-5.011, -3.763, 10.745], [-7.683, -0.411, 12.3], [-2.324, -5.305, 12.362], [-5.028, -10.051, 12.378], [-3.687, -2.834, 12.407], [-10.311, -10.073, 12.412], [-3.685, -7.654, 12.426], [-6.336, -2.846, 12.416], [-1.03, -2.852, 12.425], [-8.982, -7.705, 12.438], [-4.994, -5.294, 12.469], [-4.971, -0.433, 12.469], [-2.378, -0.44, 12.48], [-7.669, -10.072, 12.505], [-6.332, -7.661, 12.505], [-7.61, -5.262, 12.53], [-3.675, -10.875, 14.644], [-2.349, -3.698, 14.63], [-5.004, -3.693, 14.647], [-6.34, -1.262, 14.66], [-1.012, -1.272, 14.671], [-7.681, -3.659, 14.658], [-6.331, -10.894, 14.654], [-10.351, -8.47, 14.678], [-3.651, -6.078, 14.677], [-9.018, -10.895, 14.672], [-5.003, -8.474, 14.694], [-7.681, -8.505, 14.68], [-9.005, -6.072, 14.686], [-6.322, -6.075, 14.707], [-3.681, -1.307, 14.706], [-9.012, -9.315, 16.878], [-3.681, -9.302, 16.886], [-10.344, -11.706, 16.875], [-6.341, -9.321, 16.888], [-5.012, -11.711, 16.884], [-7.676, -2.092, 16.876], [-7.679, -11.704, 16.897], [-2.343, -2.111, 16.875], [-9.012, -4.498, 16.863], [-5.014, -2.113, 16.882], [-3.676, -4.499, 16.904], [-2.34, -6.897, 16.884], [-6.344, -4.502, 16.879], [-5.007, -6.9, 16.919], [-7.673, -6.914, 16.88], [-10.351, -10.127, 19.12], [-5.016, -10.148, 19.096], [-7.68, -0.524, 19.107], [-7.686, -10.123, 19.115], [-2.351, -0.524, 19.098], [-1.014, -2.925, 19.078], [-5.021, -0.521, 19.099], [-3.683, -2.909, 19.109], [-2.346, -5.324, 19.101], [-6.352, -2.906, 19.128], [-5.018, -5.315, 19.107], [-3.677, -7.74, 19.108], [-7.683, -5.31, 19.099], [-6.353, -7.72, 19.107], [-9.021, -7.724, 19.079]]}}], "notes_on_the_results": {"notes": ["at hole barriers under 0.00 eV the Fermi level is inside r²SCAN's own valence band, whose holes may hold the barrier up", "the search could add or remove atoms at the chemical potentials given, as if from a reservoir, and the interface energy includes what that gained; had the two crystals been their only source, with pure elements left over, the same cells would give 1.47 J/m², or less if those elements reacted in turn"]}, "run_times": ["structure search with the learned potential PET-MAD, 7 runs (122 to 184 atoms): 548 to 908 s each on 16 vCPUs (AMD EPYC).", "r²SCAN relaxation in our DFT code, 4 runs (122 to 184 atoms): 101 to 389 s each on 16 vCPUs (AMD EPYC).", "r²SCAN single point in our DFT code (135 atoms): 637 s on 16 vCPUs (AMD EPYC).", "r²SCAN single point in our DFT code, 2 runs (122 to 138 atoms): 166 to 177 s each on 16 vCPUs (AMD EPYC).", "r²SCAN single point in our DFT code (184 atoms): 126 s on 60 vCPUs (Intel Xeon)."]}